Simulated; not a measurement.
{"formula": "Hf3TiN4", "space_group": "Pm-3m", "property": "surface energy and work function", "of": {"face": "(1 1 0)", "termination": "half a plane of Hf2N2, with HfTiN2 at 1.58 Å beneath it as cut"}, "method": {"name": "r²SCAN on a slab", "program": "dft", "known_error": "In our r²SCAN tests on four faces of Fe and Ni, work functions were 0.25 to 1.0 eV too low, and Fe's mean surface energy matched measurement; other magnets' are untested."}, "notes": ["Those differ slightly, which adds to the error of any difference between the runs, and can by itself fail a check.", "The slab was started in the crystal's magnetic order, and no other was tried at the face.", "The surface stress is rough: in our test on one face of a metal, it went from 0.8 to 1.9 N/m with the mesh and the thickness.", "The cut leaves half of one plane on each side, and a face that ends in a whole plane can have very different values.", "The cut breaks 28.3 Hf–Hf (3.16 Å), 21.2 Hf–N (2.23 Å), 21.2 Hf–Ti (3.16 Å) and 7.1 Ti–N (2.23 Å) bonds per nm², for the two new faces together.", "The slab is bare and stoichiometric. A learned potential (PET-OMat) chose its cut and starting positions, from which r²SCAN relaxed it. A reconstruction may have been missed, and no other thickness was tried.", "The values leave out spin–orbit coupling."], "caution": "The crystal's structure or ground state is in some doubt; see the notes after the results.", "values": {"surface_energy_J_per_m2": 2.24, "work_function_eV": 2.47, "tensile_surface_stress_averaged_over_directions_N_per_m": 3.2, "outer_atoms_move_out_from_slab_middle_A": {"Hf": -0.21, "N": -0.1}}, "structure": {"cell": {"a": 4.469}, "sites": [["Hf", "3c", 0, 0.5, 0.5], ["Ti", "1a", 0, 0, 0], ["N", "1b", 0.5, 0.5, 0.5], ["N", "3d", 0.5, 0, 0]], "relaxed_in": "r²SCAN", "starting_structure": "an ordered model of a disordered alloy, made by putting other elements into a structure from the Materials Project or the Crystallography Open Database and relaxing it with the learned potential PET-OMat", "slab": {"atoms": 32, "thickness_A": 12.6, "surface_cell": {"a": 4.47, "b": 6.32, "gamma": 90.0}}}, "ground_state": {"method": "r²SCAN", "program": "dft", "energy_above_hull_meV_per_atom": 42, "magnetic_order": "antiferromagnetic"}, "notes_on_the_results": {"notes": ["The remaining notes are on the crystal's structure and ground state.", "Only some starts reach its moments, and DFT often gives such a metal moments that the real one lacks, so this one's may not be real.", "Relaxing the crystal in its magnetic order failed or led to another order, so its structure is not its own minimum."]}, "run_times": {"this_property": ["The learned potential PET-OMat, first guess at the structure, which DFT may not use (16 atoms): 7 s on 4 vCPUs (Intel Xeon).", "The learned potential PET-OMat, screening and relaxations of candidate slabs, 3 runs (at most 96 atoms): from 35 s (1 face) to 61 s (6 faces) on 16 vCPUs (Intel Xeon), summing to 2.5 min.", "r²SCAN relaxation in a fixed cell (48 atoms, 36 k-points, spin-polarised, cell with vacuum, 5 steps): 52 min on 16 vCPUs (Intel Xeon).", "r²SCAN single point, 4 runs (spin-polarised): from 35 s (16 atoms, 1,215 k-points) to 3.2 min (32 atoms, 117 k-points, cell with vacuum) on 16 vCPUs (AMD EPYC), summing to 5.7 min.", "r²SCAN relaxation in a fixed cell (32 atoms, 54 k-points, spin-polarised, cell with vacuum, 6 steps): 2.6 min on 16 vCPUs (AMD EPYC).", "r²SCAN relaxation in a fixed cell, with its SCF unconverged, 4 runs (96 atoms, 20 k-points, spin-polarised, cell with vacuum): 3.5 to 9.7 h each on 16 vCPUs (AMD EPYC), summing to 25 h.", "r²SCAN relaxation in a fixed cell, out of memory, 2 runs (96 atoms, 20 k-points, spin-polarised, cell with vacuum): 7 s each on 32 vCPUs (AMD EPYC).", "Together these used 416 vCPU-hours.", "These runs were for 4 cuts of its faces together."]}}